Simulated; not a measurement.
{"material": "amorphous SiO₂/largely crystalline HfO₂ with an oxide layer of 50% Dy and 50% Y", "family": "dipole layers between amorphous silica and largely crystalline hafnia", "design": {"dopant": "Dy", "codopant": "Y", "share": 50}, "added_cations_1e14_per_cm2": {"Dy": 3.63, "Y": 3.63}, "method": "Learned potentials made this structure. NEP89 quenched the two films, and PET-MAD relaxed them, and then, with every mass set to 25 u, melted the middle of the stack at 5000 K, held it at 3200 K for 4.5 ps, cooled it to 1400 K in 9 ps and then to 100 K, and relaxed it. r²SCAN in our DFT code at 500 eV (PAW, Γ point, dipole correction) then relaxed it for up to 12 steps, towards 0.12 eV/Å. Atoms tagged 0 stayed where the potentials put them, and those tagged 2 moved as one body. The undoped stacks' and crystalline oxides' values were calculated beforehand in our DFT code, with the same PAW files. A threshold shift is the vacuum step of a blank, which is the same stack with a layer of HfO₂, less this stack's. The learned potential is poor for open 4f shells, so it melted Y in place of Dy, and only the DFT relaxation tells the two apart. There Dy is trivalent, with its 4f electrons held in the core, so their levels are left out of the gap.", "check_against_measurements": {"summary": "This method missed its check against measured shifts twice. At first, against the stack with no layer, only three of La, Al, Y, Mg and Sc had the right sign, where four were asked. The blank was brought in after that, and Ti, Ta, Sr and three lanthanides were tried, the last with Y standing in for them in the melt. Differences between layers were then 0.32 V off (root mean square), where 0.25 was allowed and predicting no change gives 0.44. Against the blank, ten of the 11 shifts were too negative, and two of the three measured as positive weren't reproduced. The most negative shift was about twice the largest reported for it, and for the four new elements with negative measured shifts, differences were no better than predicting none. So the check supports a large change's direction, and not its size. Most measured doses are unknown, and two values are inferred from abstracts. The other elements, and the gap, thickness and energy, are unchecked.", "properties": {"threshold shift": {"bar": "missed, with differences between layers 0.32 V off, where 0.25 was allowed and predicting no change gives 0.44, and two of three measured positive shifts not reproduced", "least_change_taken_as_resolved": "0.75 V"}}}, "limits": "There is no silicon channel, gate metal or fixed charge, and the layer was put at the interface by hand. The potentials have no explicit long-range electrostatics. PET-MAD's energies favour large dipoles more than r²SCAN's do, so it probably exaggerates differences between layers. The slab's free faces can set its gap. The melt's height is fixed by an assumed volume for each oxide, which the added thickness mostly repeats.", "caution": "Some of these results are doubtful; see the notes after them.", "zero_of_the_shifts": "The blank only adds HfO₂ to HfO₂, which should shift nothing, yet its vacuum step lies 0.26 ± 0.05 V from that of the stack with no layer, for an unknown cause. So the zero of these shifts is unsure by about that much, and those from the blank were mostly more negative than the measured ones.", "cells": 128, "threshold_shift_V": {"mean": -0.301, "standard_error": 0.07}, "added_thickness_angstrom": {"mean": 2.573, "standard_error": 0.023}, "slab_gap_r2SCAN_plus_HSE06_opening_eV": {"mean": 4.997, "standard_error": 0.037}, "energy_per_cation_from_crystalline_oxide_eV": {"mean": -0.036, "standard_error": 0.03}, "single_cells_shifts_V": [-0.45, -1.22, 0.73, -1.11, -0.79, -0.6, -0.8, -0.35, -1.12, -0.12, -0.74, -0.41, -0.94, 0.25, -1.53, -0.49, -0.89, -0.43, 2.1, -0.6, 0.26, 0.22, 0.14, -0.04, 1.15, 1.23, -0.29, 0.12, -0.03, -0.19, -0.32, -0.36, -1.3, 0.51, -1.47, -1.42, -0.54, -0.06, 1.39, -0.93, -0.96, -0.55, -0.52, -0.41, -0.25, -0.3, -0.4, -0.35, 0.76, -0.6, 0.67, -0.35, -0.94, 0.22, -0.25, 0.07, -0.52, 0.68, 0.45, 0.25, -1.18, 0.13, -0.02, -0.15, 0.34, 0.52, -0.6, -0.33, -0.41, -0.2, -1.08, -0.38, 0.26, -1.75, -0.81, -1.86, -0.39, -0.64, 1.23, -1.23, -0.55, -0.73, -0.91, -0.25, 0.82, -0.64, 0.37, -0.33, 0.0, 0.32, 0.36, -1.58, 0.97, 0.78, 0.74, 1.0, -3.02, -0.21, -0.66, -0.57, -0.97, -0.42, -0.14, -0.35, 1.56, 0.28, -0.94, -0.48, -1.66, -2.05, -0.95, -0.46, -0.29, -1.89, 0.36, 0.09, 0.93, -0.98, -0.12, -0.4, -0.65, -0.12, 0.74, 0.15, -2.08, -0.17, -0.19, 0.16], "report": "Means over 128 cells, each ± its standard error. Learned potentials melted, quenched and relaxed them, and r²SCAN relaxed their middles further.\nThreshold shift from the blank: −0.30 ± 0.07 V. Single cells scatter by 0.80 V, with quartiles of −0.73, −0.35 and +0.17 V.\nThat is a dipole of −0.11 ± 0.03 D for each added cation, counted positive where the hafnia's side is positive.\nFrom the stack with no layer, the shift would be −0.04 ± 0.07 V. The check against measurements didn't settle which zero is better.\nFormal ionic charges on the same atoms, with no electronic screening, would give +0.28 ± 0.32 V from the blank.\nIn 4 of the cells, HSE06 at fixed atoms moves the shift by −0.01 ± 0.02 V. That isn't included.\nMeasured with Dy alone, in other stacks: about −0.25 V from a 1 nm cap, of which an unknown share reached the interface (Van Elshocht et al., Journal of Vacuum Science and Technology B 27, 209, 2009).\nMeasured with Y alone, in other stacks: −0.14 V for 0.1 nm of its oxide, and −0.22 V for 0.7 nm (Zheng et al., IEEE Transactions on Electron Devices, 2022).\nDy: effective coordination number 5.3, with Dy–O bonds of 2.26 Å. Of its oxygens, 46% also bind Si and 57% Hf. Its depths have a standard deviation of 2.1 Å.\nY: effective coordination number 5.2, with Y–O bonds of 2.26 Å. Of its oxygens, 47% also bind Si and 56% Hf. Its depths have a standard deviation of 1.9 Å.\nAgainst the stack with no layer, Si–O–Si bridges change by −3.1 ± 0.2 a cell, and oxygens on just one Si by +6.2 ± 0.3. Against the blank, whose HfO₂ itself opens about two bridges, they change by −1.1 ± 0.2 and +2.1 ± 0.3.\nThickness added to the stack with no layer: +2.57 ± 0.02 Å. The melt was held 2.71 Å taller, by an assumed 37.4 Å³ for each added cation with its oxygen, so this thickness mostly repeats an input.\nGap of the whole slab: 5.00 ± 0.04 eV, against 5.09 in the blank. It is r²SCAN's mean of 3.96 eV, plus the 1.04 eV that HSE06 adds in 4 of the cells.\nIn r²SCAN the highest filled state lies 95% on O, with 27% in the two unmelted outer layers. In r²SCAN the lowest empty state lies 47% on O, 44% on Hf, with 62% in the two unmelted outer layers. A state's shares are as our DFT code divides it among the atoms, and another division would give other shares.\nEnergy to take in a cation from Dy₂O₃ (space group 206, relaxed in r²SCAN in VASP) and Y₂O₃ (space group 206, relaxed in r²SCAN in VASP): −0.04 ± 0.03 eV. It includes what the fast quench leaves in the glass.\nThe learned potential is poor for open 4f shells, so it melted Y in place of Dy, and only the DFT relaxation tells the two apart. There Dy is trivalent, with its 4f electrons held in the core, so their levels are left out of the gap.\nr²SCAN's root mean square force on the melted atoms was 0.18 eV/Å before it relaxed them. The largest force left in a cell has a median of 0.10 eV/Å, and is at most 1.73.", "notes_on_the_results": {"known_limit": "Where our DFT code holds a lanthanide's 4f shell in the core, it uses pslibrary's PAW files with an added f projector. That projector was set by agreement with VASP, so a repeat in VASP isn't wholly independent. "}, "run_times": ["melt and quench of 2 cells with the learned potential PET-MAD, 64 runs (164 atoms): 2,441 to 5,552 s each on 4 vCPUs (AMD EPYC, Intel Xeon).", "r²SCAN relaxation in our DFT code, 128 runs (164 atoms): 108 to 2,228 s each on 16 vCPUs (AMD EPYC, Intel Xeon).", "HSE06 single point in our DFT code, 4 runs (164 atoms): 458 to 1,429 s each on 16 vCPUs (AMD EPYC, Intel Xeon)."]}